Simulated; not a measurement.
{"title": "Selective deposition: binding and first reactions of SiMe₃(NMe₂) [(dimethylamino)trimethylsilane] on hydroxylated monoclinic ZrO₂(-111), with 4.5 bridging OH per nm²", "notation": "A star marks what is bound to the surface. Me is methyl and NMe₂ is dimethylamido.", "series": [{"series": "Selective deposition: SiMe₃(NMe₂) [(dimethylamino)trimethylsilane] on each surface", "what_changes": "the surface"}, {"series": "Selective deposition: each inhibitor on hydroxylated monoclinic ZrO₂(-111), with 4.5 bridging OH per nm²", "what_changes": "the inhibitor"}], "method": {"slab": "The slab was cut from the bulk crystal, with 3 trilayers, of which the lowest is held. Water was split on it, at places that were sought with the learned potential PET-MAD and ranked in r²SCAN+rVV10. Its back has the same ending, which is held too. For this record DFT relaxed all but the 45 held atoms of the slab's 126 (Zr₃₆H₁₂O₇₈), in a periodic cell of 11.97 by 12.18 Å at 114° (1.33 nm²) that is 30 Å high.", "dft": "Plane-wave PAW DFT, with a cutoff of 540 eV (around which the plane waves fade out), the Γ point alone, Gaussian smearing of 0.01 eV and a dipole correction. Each gas is one molecule in a box, at the same cutoff. Structures were converged on r²SCAN+rVV10's own forces, to 0.03 eV/Å unless a doubt says otherwise, by our optimiser, in which a learned potential only chooses the next point. Each energy is then a single point with a search for lower electronic states, magnetic ones included. The values in HSE06-D3(BJ), optB88-vdW, rev-vdW-DF2 and ωB97M-V are such single points on r²SCAN+rVV10's structures, and not those methods' own minima or saddles.", "search_for_poses": "Poses of the whole molecule were proposed by the learned potential PET-MAD-S 1.6.0 and another learned potential, from 240 starts and by brief heating. DFT relaxed 7 of the lowest. The bound state is the lowest that stayed whole, of those and of the reactions' own starts, and a lower one may exist.", "search_for_reactions": "The sorts of reaction were chosen by rule, from the molecule's groups and the face's sites. Each was searched with the potential PET-MAD (PET-MAD-S 1.6, learned from r²SCAN without spin), with D3(BJ) added, from many docked starts at a few sites of each kind and from the lowest poses, by climbing from half-made bonds and by driving them. A second search with a learned potential proposed further paths. DFT followed the likeliest paths of the likeliest sorts, going by their tops and by how firmly their products are held. A product is its own path's, and a lower one may lie at another site. A saddle has a negative curvature in DFT, and was followed down on both sides. No barrier was searched for between the gas, the bound state and a path's own start. A lower path, or another reaction altogether, may exist.", "warnings": "The optimiser's points go through the program's interface for dynamics, which can warn of a trajectory's energy whenever the search jumps to an unrelated structure. A real change of electronic state at a given structure shows against its single point, and is then listed as a doubt.", "states": "All of these are r²SCAN+rVV10's, unless a key names another method. An atom's number is its place in the cell, and a bonded neighbour is any atom within about 1.3 times the sum of the covalent radii, which at a saddle can be a mere contact. Energies count from the surface before the step, with any arriving gas far away. An imaginary wavenumber is from DFT's curvature along a direction that the optimiser's model gave, so its size is a lower limit. A slab's gap and edges are those of the whole thin slab at its k-points, surface states and underside included, so they aren't the material's own. Where a molecule has no bound empty level, its LUMO is a state of its box. The dipole is the whole cell's, and is positive where its positive end is on top. Lists of vibrations hold the other atoms still, and so can give a smaller imaginary one. Positions are those of the molecule and the atoms that hold it, with the vacuum along +z."}, "known_errors": ["This method's transition states missed our check against measurements: r²SCAN+rVV10 put 18 of 19, mostly of small molecules on silicon and metals, lower against the gas than experiments do, and was off by 0.38 eV on average (76% of their mean size, or 3.7 decades in a rate at 250 °C), and rev-vdW-DF2 by 0.30 eV (59%). A second check judged r²SCAN+rVV10's mean errors by pass marks that we fixed beforehand. Its measurements are mostly of small molecules, and its desorptions mostly of weakly bound ones, near 200 K. The 55 free-energy barriers to desorption from metals were 22% off, mostly too high, which passes, but is no better than guessing one value for all (rev-vdW-DF2 was 30% off, mostly too low, and misses). Without Au and Ag r²SCAN+rVV10's error is 32%, which would miss. The 31 on bare oxides and graphite were 18% off, which passes (rev-vdW-DF2 was 29% off, and misses). The 20 prefactors of desorption were 1.5 decades off, mostly too high, which only just passes, but is no better than guessing one value for all. The 16 free-energy barriers to a first reaction on metals were 26% off, mostly too low, which misses (rev-vdW-DF2 was 26% off, mostly too low, and misses). The 14 free-energy barriers to a layer's decomposition on metals were 51% off, mostly too high, which misses, and is no better than guessing one value for all (rev-vdW-DF2 was 50% off, and misses). The worst was four times too high, in a perfect layer that left its fragments no free site, and 3 more layers gave no value. The 10 chances that a precursor reacts at a collision were 4.2 decades off, too high in 8, which misses, and is no better than guessing one value for all (rev-vdW-DF2 was 4.0 decades off, too high in 8, and misses). About half of those references are our estimates from the dose that saturates a face, whereas the calculation is for its best site. The 12 chances that H₂ or CH₄ reacts at a collision with a metal were 1.6 decades off, too high in 12, which passes (rev-vdW-DF2 was 1.0 decades off, too high in 10, and passes). The 43 full layers' densities were 27% off, which misses. On metals the outcome was right for 42 of 43 molecules that react on heating, and 18 of 27 that leave whole, which misses. Another 5 of its slowest cases hadn't ended. No rate was checked for a precursor of Mo, Ru or Hf, on a native oxide, or for any precursor on a layer.", "In r²SCAN+rVV10, 39 bound states moved by 0.02 eV on average (1% of the binding), and by 0.2 eV at most. The tops of 34 fastest reactions moved by 0.11 eV (11% of the barrier): four were lower by 0.1 to 0.5 eV, and three were higher, the worst by 0.8 and 1.2 eV. Once a slower reaction's top fell by 0.5 eV, which made it the fastest. Both searches share their potentials and their rules for sites, so they can miss the same path.", "Outside the rates, energies are electronic ones, extrapolated to no smearing, with no zero-point, thermal or entropy terms and no spin–orbit coupling. They hold for this slab and coverage, and the slab's size wasn't varied for this case.", "The face is one ideal slab, without steps, defects or impurities other than any that its description names, and it carries one such molecule in each cell.", "These are calculated steps on ideal slabs, and no forecast of whether or where a film grows, even where the methods agree. A rule that we built on such steps called 22 of 50 published cases of selective deposition rightly (44%), where always saying “no selectivity” gets 25."], "doubts": ["Some of these results are doubtful; see the notes after them."], "binding": {"value": {"quantity": "adsorption energy, which is negative where it binds. With its sign turned it's the barrier to desorption, if none lies in the way of adsorption", "eV": {"r²SCAN+rVV10": -1.12, "HSE06-D3(BJ)": -1.32, "optB88-vdW": -1.16, "rev-vdW-DF2": -0.92, "ωB97M-V": -1.22}, "agreement": "The slab's 5 methods with dispersion agree on the sign, and span 0.40 eV, or 36% of r²SCAN+rVV10's value."}, "relaxed_poses_above_the_lowest_in_r²SCAN+rVV10_eV": "0.00, 0.15, 0.18, 0.24, 0.25, 0.25, 0.32. These are the relaxations' own energies, before any search for a lower magnetic state.", "held_by": "1 bond between its N and the face's Zr", "shortest_distances_Å": {"its N to the face's Zr": 2.65}, "its_most_stretched_bond": "Si–N, by 4%", "states": {"the surface alone": {"bonded_neighbours_Å": {"Zr101": "O80 1.98, O106 2.05, O95 2.09, O112 2.10, O110 2.22, O90 2.32", "Zr105": "O84 2.07, O85 2.14, O108 2.17, O112 2.18, O115 2.22, O110 2.27, O118 2.36"}, "bader_charges_e": {"Zr101": 2.64, "Zr105": 2.7}, "gap_eV": {"r²SCAN+rVV10": 4.43, "HSE06-D3(BJ)": 5.56}, "band_edges_from_the_vacuum_eV": {"r²SCAN+rVV10": {"highest_filled": -6.52, "lowest_empty": -2.09}, "HSE06-D3(BJ)": {"highest_filled": -7.22, "lowest_empty": -1.67}}, "dipole_e_Å": 0.0}, "the free molecule": {"bonded_neighbours_Å": {"Si127": "N141 1.73, C128 1.87, C132 1.87, C136 1.88", "H129": "C128 1.09", "N141": "C140 1.45, C142 1.45, Si127 1.73"}, "bader_charges_e": {"Si127": 3.02, "H129": 0.0, "N141": -1.51}, "homo_lumo_gap_eV": {"r²SCAN+rVV10": 4.76, "HSE06-D3(BJ)": 5.12}}, "the bound molecule": {"bonded_neighbours_Å": {"Zr101": "O106 2.04, O80 2.06, O95 2.12, O112 2.13, O110 2.22, O90 2.35, N141 2.65", "Zr105": "O84 1.97, O108 2.13, O112 2.15, O85 2.18, O110 2.19, O115 2.22", "Si127": "N141 1.80, C132 1.87, C136 1.88, C128 1.88", "H129": "C128 1.10", "N141": "C142 1.48, C140 1.48, Si127 1.80, Zr101 2.65"}, "bader_charges_e": {"Zr101": 2.67, "Zr105": 2.66, "Si127": 2.99, "H129": -0.03, "N141": -1.48, "sum over the atoms from the gas": 0.03}, "gap_eV": {"r²SCAN+rVV10": 4.37, "HSE06-D3(BJ)": 5.46}, "dipole_e_Å": 0.26}}, "vibrations": {"method": "r²SCAN+rVV10, harmonic, with imaginary wavenumbers written as negative", "moving_atoms": "C5H15NSi", "zero_point_energy_less_the_reactants_eV": 0.08, "wavenumbers_per_cm": [3155, 3126, 3122, 3115, 3111, 3098, 3094, 3092, 3065, 3056, 3019, 3018, 2993, 2982, 2977, 1520, 1501, 1497, 1492, 1471, 1459, 1454, 1448, 1446, 1440, 1432, 1417, 1275, 1261, 1256, 1240, 1178, 1118, 1113, 1038, 908, 858, 844, 824, 760, 757, 695, 686, 675, 658, 586, 427, 351, 342, 305, 287, 259, 253, 228, 218, 211, 199, 185, 175, 149, 138, 99, 86, 72, 48, 47]}, "positions_Å": "O80 4.55 2.89 12.53; O84 5.47 -0.87 13.14; O85 2.57 -0.14 13.47; O90 2.42 3.72 13.78; O95 6.59 3.88 14.43; Zr101 4.58 3.24 14.56; Zr105 4.41 -0.17 14.65; O106 4.17 5.23 14.77; O108 3.49 -2.05 15.00; O110 5.87 1.45 14.84; O112 3.30 1.62 15.08; O115 6.09 -1.15 15.72; Si127 4.79 1.79 18.22; C128 3.70 0.33 17.77; H129 4.21 -0.42 17.15; H130 3.47 -0.20 18.69; H131 2.76 0.61 17.31; C132 6.59 1.33 18.17; H133 6.71 0.30 18.53; H134 7.20 1.97 18.81; H135 7.01 1.40 17.16; C136 4.36 2.19 20.01; H137 4.72 1.36 20.63; H138 3.28 2.26 20.17; H139 4.82 3.10 20.38; C140 3.12 3.76 17.45; N141 4.50 3.25 17.21; C142 5.45 4.31 17.64; H143 2.39 3.05 17.06; H144 3.01 4.72 16.95; H145 2.93 3.92 18.52; H146 6.48 3.98 17.46; H147 5.34 4.55 18.71; H148 5.28 5.21 17.06"}, "reactions": [{"sort": "exchange of its NMe₂ with the face's O–H", "equation": "O–H* + SiMe₃(NMe₂) → O–SiMe₃* + HNMe₂", "reacting_bonds": {"where_the_path's_search_began": "at an OH bonded to two Zr, with that group's own hydrogen", "bonds_to_form": ["H121–N141", "Si127–O115"], "bonds_to_break": ["O115–H121"], "bonds_free_to_break_or_stay": ["Si127–N141"]}, "outcome": "Two saddles were found on the path.", "values": [{"quantity": "barrier, from the bound molecule to the highest saddle", "eV": {"r²SCAN+rVV10": 0.8, "HSE06-D3(BJ)": 0.93, "optB88-vdW": 0.8, "rev-vdW-DF2": 0.77, "ωB97M-V": 0.87}, "agreement": "The slab's 5 methods with dispersion span 0.16 eV, or 20% of r²SCAN+rVV10's value."}, {"quantity": "energy of the highest saddle, from the reactants apart", "eV": {"r²SCAN+rVV10": -0.32, "HSE06-D3(BJ)": -0.39, "optB88-vdW": -0.36, "rev-vdW-DF2": -0.15, "ωB97M-V": -0.35}, "agreement": "The slab's 5 methods with dispersion agree on the sign, and span 0.24 eV, or 75% of r²SCAN+rVV10's value."}, {"quantity": "reaction energy with all the products on the surface, from the reactants apart", "eV": {"r²SCAN+rVV10": -1.48, "HSE06-D3(BJ)": -1.71, "optB88-vdW": -1.55, "rev-vdW-DF2": -1.27, "ωB97M-V": -1.54}, "agreement": "The slab's 5 methods with dispersion agree on the sign, and span 0.44 eV, or 30% of r²SCAN+rVV10's value."}, {"quantity": "reaction energy with the by-product in the gas, from the reactants apart", "eV": {"r²SCAN+rVV10": -1.01, "HSE06-D3(BJ)": -1.19, "optB88-vdW": -1.02, "rev-vdW-DF2": -0.88, "ωB97M-V": -1.05}, "agreement": "The slab's 5 methods with dispersion agree on the sign, and span 0.31 eV, or 31% of r²SCAN+rVV10's value."}, {"quantity": "desorption energy of the by-product, which includes the surface's relaxation afterwards, with no barrier searched for", "eV": {"r²SCAN+rVV10": 0.47, "HSE06-D3(BJ)": 0.52, "optB88-vdW": 0.52, "rev-vdW-DF2": 0.39, "ωB97M-V": 0.49}, "agreement": "The slab's 5 methods with dispersion agree on the sign, and span 0.13 eV, or 28% of r²SCAN+rVV10's value."}], "notes": ["Where two minima follow each other on the path, the saddle between them wasn't located. They can differ in conformation or in bonding."], "states": [{"state": "the path's start", "is": "a minimum", "energy_eV": -0.88, "lengths_Å": {"H121–N141": 1.7, "Si127–O115": 3.46, "O115–H121": 1.01, "Si127–N141": 1.76}, "bonded_neighbours_Å": {"O115": "H121 1.01, Zr92 2.15, Zr105 2.18", "H121": "O115 1.01", "Si127": "N141 1.76, C132 1.87, C128 1.87, C136 1.87", "N141": "C140 1.46, C142 1.46, Si127 1.76"}, "bader_charges_e": {"O115": -1.34, "H121": 0.61, "Si127": 3.0, "N141": -1.49, "sum over the atoms from the gas": 0.06}, "gap_eV": {"r²SCAN+rVV10": 3.95, "HSE06-D3(BJ)": 5.02}, "dipole_e_Å": 0.36}, {"state": "saddle 1", "is": "a saddle", "energy_eV": -0.32, "lengths_Å": {"H121–N141": 1.04, "Si127–O115": 2.39, "O115–H121": 2.22, "Si127–N141": 1.9}, "angles_deg": {"O115–H121–N141": 105, "Si127–N141–H121": 110, "H121–O115–Si127": 64, "N141–Si127–O115": 76}, "imaginary_wavenumber_per_cm": 49, "bonded_neighbours_Å": {"O115": "Zr92 2.05, Zr105 2.10", "H121": "N141 1.04", "Si127": "C128 1.87, C132 1.87, C136 1.90, N141 1.90", "N141": "H121 1.04, C142 1.48, C140 1.49, Si127 1.90"}, "bader_charges_e": {"O115": -1.31, "H121": 0.48, "Si127": 2.96, "N141": -1.33}, "gap_eV": {"r²SCAN+rVV10": 4.33, "HSE06-D3(BJ)": 5.45}, "dipole_e_Å": 0.62}, {"state": "intermediate 1", "is": "a minimum", "energy_eV": -0.41, "lengths_Å": {"H121–N141": 1.04, "Si127–O115": 1.88, "O115–H121": 2.25, "Si127–N141": 1.97}, "other_bonds_since_the_reactants": "Zr105–C128 formed, and Zr105–O118 parted"}, {"state": "saddle 2", "is": "a saddle", "energy_eV": -0.35, "lengths_Å": {"H121–N141": 1.03, "Si127–O115": 1.79, "O115–H121": 2.27, "Si127–N141": 2.07}, "angles_deg": {"O115–H121–N141": 91, "Si127–N141–H121": 106, "H121–O115–Si127": 77, "N141–Si127–O115": 81}, "imaginary_wavenumber_per_cm": 65, "bonded_neighbours_Å": {"O115": "Si127 1.79, Zr92 2.17, Zr105 2.20", "H121": "N141 1.03", "Si127": "O115 1.79, C132 1.89, C128 1.93, C136 1.94, N141 2.07", "N141": "H121 1.03, C142 1.47, C140 1.48, Si127 2.07"}, "bader_charges_e": {"O115": -1.48, "H121": 0.46, "Si127": 3.02, "N141": -1.23}, "gap_eV": {"r²SCAN+rVV10": 3.87, "HSE06-D3(BJ)": 4.85}, "dipole_e_Å": 0.15, "other_bonds_since_the_reactants": "Zr105–C128 and Zr105–H129 formed, and Zr105–O118 parted"}, {"state": "intermediate 2", "is": "a minimum", "energy_eV": -1.31, "lengths_Å": {"H121–N141": 1.02, "Si127–O115": 1.66, "O115–H121": 3.4, "Si127–N141": 3.9}, "bonded_neighbours_Å": {"O115": "Si127 1.66, Zr92 2.17, Zr105 2.22", "H121": "N141 1.02", "Si127": "O115 1.66, C136 1.86, C132 1.87, C128 1.88", "N141": "H121 1.02, C140 1.45, C142 1.45"}, "bader_charges_e": {"O115": -1.55, "H121": 0.38, "Si127": 3.04, "N141": -1.05}, "gap_eV": {"r²SCAN+rVV10": 3.46, "HSE06-D3(BJ)": 4.56}, "dipole_e_Å": 0.05, "other_bonds_since_the_reactants": "Zr105–C128 formed, and Zr105–O118 parted"}, {"state": "the path's end", "is": "a minimum", "energy_eV": -1.48, "lengths_Å": {"H121–N141": 1.02, "Si127–O115": 1.66, "O115–H121": 5.91, "Si127–N141": 5.61}, "bonded_neighbours_Å": {"O115": "Si127 1.66, Zr92 2.19, Zr105 2.23", "H121": "N141 1.02", "Si127": "O115 1.66, C136 1.86, C128 1.87, C132 1.87", "N141": "H121 1.02, C140 1.45, C142 1.45"}, "bader_charges_e": {"O115": -1.55, "H121": 0.38, "Si127": 3.04, "N141": -1.07}, "gap_eV": {"r²SCAN+rVV10": 3.43, "HSE06-D3(BJ)": 4.54}, "dipole_e_Å": 0.13}, {"state": "the surface after the step", "is": "a minimum", "lengths_Å": {"Si127–O115": 1.65}, "bonded_neighbours_Å": {"O115": "Si127 1.65, Zr92 2.19, Zr105 2.24", "Si127": "O115 1.65, C136 1.86, C128 1.87, C132 1.87"}, "bader_charges_e": {"O115": -1.55, "Si127": 3.04}, "gap_eV": {"r²SCAN+rVV10": 4.43, "HSE06-D3(BJ)": 5.55}, "band_edges_from_the_vacuum_eV": {"r²SCAN+rVV10": {"highest_filled": -6.37, "lowest_empty": -1.94}, "HSE06-D3(BJ)": {"highest_filled": -7.08, "lowest_empty": -1.53}}, "dipole_e_Å": 0.11}, {"state": "the leaving gas", "is": "a molecule of C₂H₇N", "lengths_Å": {"H121–N141": 1.01}, "bonded_neighbours_Å": {"H121": "N141 1.01", "N141": "H121 1.01, C140 1.45, C142 1.45"}, "bader_charges_e": {"H121": 0.34, "N141": -1.03}, "homo_lumo_gap_eV": {"r²SCAN+rVV10": 5.15, "HSE06-D3(BJ)": 5.6}}], "vibrations_at_its_top": {"method": "r²SCAN+rVV10, harmonic, with imaginary wavenumbers written as negative", "moving_atoms": "C5H16NO2Si", "zero_point_energy_less_the_reactants_eV": 0.14, "wavenumbers_per_cm": [3157, 3151, 3123, 3122, 3120, 3100, 3095, 3089, 3074, 3067, 3066, 3036, 3030, 3008, 3004, 2982, 1520, 1505, 1500, 1494, 1485, 1469, 1468, 1460, 1457, 1450, 1445, 1435, 1411, 1333, 1285, 1275, 1269, 1239, 1124, 1096, 1066, 1019, 904, 863, 861, 848, 802, 741, 732, 709, 671, 639, 552, 513, 489, 463, 432, 423, 359, 339, 327, 311, 304, 297, 267, 261, 244, 234, 223, 207, 198, 144, 120, 109, 62, 53, 50, -9, -50]}, "positions_Å": {"saddle 1": "Zr92 2.11 9.26 14.09; Zr105 -0.61 10.92 14.82; O115 1.06 9.98 15.70; H121 3.02 9.69 16.69; Si127 1.00 9.81 18.08; C128 0.05 11.41 17.88; H129 -0.98 11.16 17.58; H130 -0.03 11.96 18.82; H131 0.47 12.09 17.13; C132 0.17 8.19 17.66; H133 0.07 7.55 18.54; H134 0.64 7.63 16.86; H135 -0.84 8.46 17.30; C136 1.16 9.71 19.97; H137 1.62 8.78 20.33; H138 0.14 9.73 20.37; H139 1.69 10.55 20.42; C140 3.29 11.38 17.77; N141 2.85 9.96 17.68; C142 3.74 9.09 18.49; H143 2.69 11.98 17.09; H144 4.34 11.46 17.48; H145 3.16 11.75 18.79; H146 3.37 8.07 18.47; H147 3.79 9.45 19.51; H148 4.74 9.12 18.04", "the surface after the step": "Zr92 2.19 9.20 14.04; Zr105 -0.67 10.97 14.77; O115 1.08 9.98 15.75; Si127 1.08 9.90 17.40; C128 0.07 11.34 18.03; H129 -0.96 11.33 17.66; H130 0.00 11.31 19.12; H131 0.53 12.29 17.75; C132 0.24 8.30 17.91; H133 0.22 8.18 18.99; H134 0.72 7.41 17.48; H135 -0.80 8.33 17.56; C136 2.81 10.02 18.07; H137 3.46 9.20 17.75; H138 2.79 10.03 19.16; H139 3.27 10.95 17.74"}}, {"sort": "scission of its Si–NMe₂ bond", "equation": "SiMe₃(NMe₂) → SiMe₃* + NMe₂*", "reacting_bonds": {"where_the_path's_search_began": "with the molecule's Si brought to an OH bonded to two Zr, and its N to a Zr atom bonded to six O", "bonds_to_form": ["Si127–O118", "N141–Zr102"], "bonds_to_break": ["Si127–N141"]}, "outcome": "One saddle was found on the path. The product has a lower form, which a learned potential found and DFT relaxed, and the way to it wasn't calculated. The reaction energy is that form's.", "doubts": ["Some of these results are doubtful; see the notes after them."], "values": [{"quantity": "barrier, from the bound molecule to the highest saddle", "eV": {"r²SCAN+rVV10": 1.27, "HSE06-D3(BJ)": 1.31, "optB88-vdW": 1.35, "rev-vdW-DF2": 1.31, "ωB97M-V": 1.3}, "agreement": "The slab's 5 methods with dispersion span 0.08 eV, or 6% of r²SCAN+rVV10's value."}, {"quantity": "energy of the highest saddle, from the reactants apart", "eV": {"r²SCAN+rVV10": 0.15, "HSE06-D3(BJ)": -0.01, "optB88-vdW": 0.19, "rev-vdW-DF2": 0.39, "ωB97M-V": 0.08}, "agreement": "The slab's 5 methods with dispersion lie on both sides of zero, and span 0.40 eV, or 267% of r²SCAN+rVV10's value."}, {"quantity": "reaction energy with all the products on the surface, from the reactants apart", "eV": {"r²SCAN+rVV10": -0.87, "HSE06-D3(BJ)": -1.17, "optB88-vdW": -0.83, "rev-vdW-DF2": -0.59, "ωB97M-V": -0.9}, "agreement": "The slab's 5 methods with dispersion agree on the sign, and span 0.58 eV, or 67% of r²SCAN+rVV10's value."}], "notes": ["Where two minima follow each other on the path, the saddle between them wasn't located. They can differ in conformation or in bonding."], "states": [{"state": "the saddle", "is": "a saddle", "energy_eV": 0.15, "lengths_Å": {"Si127–O118": 1.88, "N141–Zr102": 2.54, "Si127–N141": 2.02}, "angles_deg": {"N141–Si127–O118": 82, "Si127–N141–Zr102": 125}, "imaginary_wavenumber_per_cm": 51, "bonded_neighbours_Å": {"Zr102": "O114 2.09, O96 2.11, O108 2.14, O81 2.14, O111 2.24, O88 2.29, N141 2.54", "O118": "H126 0.97, Si127 1.88, Zr98 2.24", "Si127": "O118 1.88, C128 1.89, C136 1.93, C132 1.96, N141 2.02", "N141": "C142 1.47, C140 1.48, Si127 2.02, Zr102 2.54"}, "bader_charges_e": {"Zr102": 2.68, "O118": -1.37, "Si127": 2.99, "N141": -1.32, "sum over the atoms from the gas": 0.08}, "gap_eV": {"r²SCAN+rVV10": 3.18, "HSE06-D3(BJ)": 4.13}, "dipole_e_Å": -0.22, "other_bonds_since_the_reactants": "Zr105–O118 parted"}, {"state": "the settled product", "bonded_neighbours_Å": {"Zr102": "O114 2.11, O96 2.12, O108 2.18, O111 2.24, O81 2.27, O88 2.32, N141 2.13", "O118": "Si127 1.64, Zr98 2.07", "Si127": "O118 1.64, C128 1.86, C136 1.87, C132 1.88", "N141": "C140 1.44, C142 1.45, Zr102 2.13"}, "bader_charges_e": {"Zr102": 2.64, "O118": -1.53, "Si127": 3.05, "N141": -1.21}, "gap_eV": {"r²SCAN+rVV10": 2.49, "HSE06-D3(BJ)": 3.41}, "dipole_e_Å": -0.03}], "notes_on_the_results": {"doubts": ["At the saddle none of the step's own bonds is clearly forming or breaking: each is either well beyond a bond's length or little changed by the unstable mode, in which H134 moves most. So it's either a very loose saddle or that of another motion on the way, such as a group's turning. Values that rest on it are this path's, and a better path may lie lower."]}}], "rates": {"about": "Rates are by transition-state theory, from each named method's energies on r²SCAN+rVV10's structures, with a value for each temperature. The spread is the range of the methods' logarithms. rev-vdW-DF2 and optB88-vdW are close kin, so their agreement shows little. Gases are ideal, with their translation, rigid rotation, symmetry number and spin. Calculated vibrations are r²SCAN+rVV10's harmonic ones, of the whole molecule and of the surface's light atoms that it engages. A small imaginary one counts as real, and any under 50 cm⁻¹ is raised to that. Estimated vibrations come from a rule of ours, which turns a gas's rigid motions into soft vibrations and is fitted to calculated ones, so their prefactors are only typical ones. On 919 calculated states, most of them outside that fit, it misses the free energy's thermal part by 12% on average (about 13-fold in a rate at 280 °C), and by far more with bulky ligands, so it's shifted to match a like calculated state where there is one. Every site is taken to cover 0.2 nm², to match the calculated one, to ignore its neighbours and to trap each molecule that strikes it while it's empty. Desorption follows from that by detailed balance. “At once” marks a constant over kT/h, about 10¹³ s⁻¹, where this theory fails and no spread is given. A reaction's rate is how fast an unreacted site is converted for good, if that were its only reaction. A product can fall back until its by-product leaves, or until a further step uses it up, which is assumed to take a second. Only the time that a site spends unreacted is counted, so a rate can exceed that step's. The rate includes the wait for a molecule, so it can't exceed the collisions, and methods that all reach that limit may still differ on the barrier. Tunnelling, other conformers and a weakly bound molecule's free gliding are left out, so the spread isn't the whole error. These are single steps on an ideal face, and not rates of growth.", "celsius": [150, 250, 350, 450], "gas_pressure_Pa": 10, "log10_collisions_with_a_site_per_second": [4.4, 4.3, 4.3, 4.3], "the_whole_molecule": {"vibrations": "calculated", "entropy_of_adsorption_J_per_mol_K_at_250_C_and_1_bar": -209, "desorption": {"log10_prefactor_per_second_at_250_C": 19.0, "arrhenius_activation_energy_eV_at_250_C": {"r²SCAN+rVV10": 0.99, "rev-vdW-DF2": 0.79, "optB88-vdW": 1.03, "HSE06-D3(BJ)": 1.19, "ωB97M-V": 1.09}, "log10_rate_constant_per_second": {"r²SCAN+rVV10": [7.2, 9.5, 11.0, 12.1], "rev-vdW-DF2": [9.6, 11.5, 12.7, "at once"], "optB88-vdW": [6.7, 9.1, 10.7, 11.8], "HSE06-D3(BJ)": [4.9, 7.6, 9.4, 10.7], "ωB97M-V": [6.0, 8.5, 10.2, 11.4], "spread": [4.7, 3.9, 3.3, null]}}, "log10_share_of_sites_taken_if_it_did_not_react": {"r²SCAN+rVV10": [-2.8, -5.1, -6.7, -7.8], "rev-vdW-DF2": [-5.3, -7.1, -8.4, -9.2], "optB88-vdW": [-2.3, -4.8, -6.4, -7.5], "HSE06-D3(BJ)": [-0.6, -3.3, -5.1, -6.5], "ωB97M-V": [-1.7, -4.2, -5.9, -7.1], "spread": [4.7, 3.8, 3.3, 2.7]}}, "reactions": [{"equation": "O–H* + SiMe₃(NMe₂) → O–SiMe₃* + HNMe₂", "vibrations": "calculated", "over_its_transition_state_from_the_bound_molecule": {"log10_prefactor_per_second_at_250_C": 12.2, "arrhenius_activation_energy_eV_at_250_C": {"r²SCAN+rVV10": 0.84, "rev-vdW-DF2": 0.8, "optB88-vdW": 0.83, "HSE06-D3(BJ)": 0.97, "ωB97M-V": 0.91}, "log10_rate_constant_per_second": {"r²SCAN+rVV10": [2.2, 4.1, 5.4, 6.3], "rev-vdW-DF2": [2.6, 4.4, 5.7, 6.5], "optB88-vdW": [2.2, 4.1, 5.4, 6.3], "HSE06-D3(BJ)": [0.6, 2.8, 4.3, 5.4], "ωB97M-V": [1.3, 3.4, 4.8, 5.8], "spread": [2.0, 1.6, 1.4, 1.1]}}, "log10_reverse_rate_constant_per_second": {"r²SCAN+rVV10": [-3.9, -1.2, 0.7, 2.0], "rev-vdW-DF2": [-3.5, -0.8, 1.0, 2.2], "optB88-vdW": [-4.2, -1.5, 0.4, 1.8], "HSE06-D3(BJ)": [-6.0, -2.8, -0.7, 0.8], "ωB97M-V": [-4.3, -1.5, 0.4, 1.7], "spread": [2.5, 2.0, 1.7, 1.4]}, "desorption_of_its_by_product": {"log10_prefactor_per_second_at_250_C": 16.0, "arrhenius_activation_energy_eV_at_250_C": {"r²SCAN+rVV10": 0.37, "optB88-vdW": 0.42, "HSE06-D3(BJ)": 0.41, "ωB97M-V": 0.38}, "log10_rate_constant_per_second": {"r²SCAN+rVV10": [11.6, 12.5, 13.0, "at once"], "rev-vdW-DF2": [12.6, "at once", "at once", "at once"], "optB88-vdW": [11.0, 12.0, 12.6, 13.0], "HSE06-D3(BJ)": [11.0, 12.0, 12.6, 13.1], "ωB97M-V": [11.4, 12.3, 12.9, "at once"], "spread": [1.6, null, null, null]}}, "log10_chance_that_a_colliding_molecule_reacts_before_it_leaves": {"r²SCAN+rVV10": [-5.0, -5.4, -5.6, -5.7], "rev-vdW-DF2": [-7.1, -7.0, -7.0, -7.0], "optB88-vdW": [-4.5, -5.0, -5.3, -5.5], "HSE06-D3(BJ)": [-4.2, -4.8, -5.1, -5.3], "ωB97M-V": [-4.7, -5.1, -5.4, -5.6], "spread": [2.9, 2.2, 1.9, 1.7]}, "log10_rate_per_site_per_second_if_it_were_the_only_reaction": {"r²SCAN+rVV10": [-0.6, -1.0, -1.3, -1.5], "rev-vdW-DF2": [-2.7, -2.7, -2.7, -2.7], "optB88-vdW": [-0.1, -0.6, -1.0, -1.2], "HSE06-D3(BJ)": [0.0, -0.4, -0.8, -1.1], "ωB97M-V": [-0.3, -0.8, -1.1, -1.3], "spread": [2.7, 2.3, 1.9, 1.6]}}, {"equation": "SiMe₃(NMe₂) → SiMe₃* + NMe₂*", "note": "By r²SCAN+rVV10 at 150 °C its product mostly falls back, so its rate rests on the assumed further step, and would be higher if that is quicker.", "vibrations": "calculated and estimated", "over_its_transition_state_from_the_bound_molecule": {"log10_prefactor_per_second_at_250_C": 12.2, "log10_rate_constant_per_second": {"r²SCAN+rVV10": [-3.4, -0.4, 1.6, 3.0], "rev-vdW-DF2": [-3.9, -0.8, 1.3, 2.8], "optB88-vdW": [-4.4, -1.2, 0.9, 2.5], "HSE06-D3(BJ)": [-3.9, -0.8, 1.3, 2.8], "ωB97M-V": [-3.7, -0.7, 1.4, 2.8], "spread": [1.0, 0.8, 0.7, 0.5]}}, "log10_rate_per_site_per_second_if_it_were_the_only_reaction": {"r²SCAN+rVV10": [-6.8, -8.4, -9.6, -10.5], "rev-vdW-DF2": [-10.0, -11.1, -11.8, -12.4], "optB88-vdW": [-7.2, -8.8, -9.9, -10.7], "HSE06-D3(BJ)": [-4.5, -5.6, -7.2, -8.4], "ωB97M-V": [-6.4, -8.1, -9.4, -10.3], "spread": [5.5, 5.5, 4.6, 4.0]}}]}, "notes_on_the_results": {"doubts": ["Every OH bridges two Zr, whereas half of those on the like face of HfO₂ are terminal, so the two differ in their sites as well as their cation.", "The face has rearranged under the bound molecule, in that 1 of its Zr–O bonds parted. The binding includes that, and no barrier to it was searched for."]}, "run_times": ["placing of the adsorbate's starts, by geometry alone: 6 s on 4 vCPUs (AMD EPYC).", "relaxations with a learned potential, and not DFT, 2 runs (148 atoms): 2 to 47 s each on one shared H100.", "anneals by molecular dynamics, and relaxations with a learned potential, and not DFT, 3 runs (138 to 148 atoms): 53 to 65 s each on one shared H100.", "search for poses with the learned potential PET-MAD-S 1.6.0 and D3 (148 atoms): 2,040 s on 16 vCPUs (AMD EPYC).", "r²SCAN+rVV10 relaxation, with the learned potential PET-MAD choosing the steps, 15 runs (126 to 148 atoms): 43 to 155 s each on 16 vCPUs (AMD EPYC).", "r²SCAN+rVV10 single point, with a search for lower electronic states, 20 runs (126 to 148 atoms): 83 to 157 s each on 16 vCPUs (AMD EPYC).", "r²SCAN+rVV10 relaxation of a molecule in the DFT code, with the learned potential PET-MAD choosing the steps, 2 runs (10 to 22 atoms): 25 to 37 s each on 8 vCPUs (AMD EPYC).", "r²SCAN+rVV10 single point of a molecule in the DFT code, with a search for lower electronic states, 2 runs (10 to 22 atoms): 25 to 38 s each on 8 vCPUs (AMD EPYC).", "search for the step's paths with the learned potential PET-MAD and D3(BJ), 2 runs (148 atoms): 3,040 to 4,660 s each on 16 vCPUs (Intel Xeon).", "first guesses at the step's saddles with the learned potential PET-MAD and D3(BJ), 2 runs (148 atoms): 672 to 758 s each on 16 vCPUs (AMD EPYC).", "searches for saddles and their ends with a learned potential, and not DFT, 6 runs (148 atoms): 28 to 543 s each on one shared H100.", "turning groups about their bonds, with no energies, 2 runs: 2 to 3 s each on 4 vCPUs (Intel Xeon).", "checks of the proposed structures with the learned potential PET-MAD and D3(BJ), 2 runs (148 atoms): 295 to 407 s each on 8 vCPUs (AMD EPYC).", "r²SCAN+rVV10 search for saddles and their ends in the DFT code, with the learned potential PET-MAD choosing the steps, 3 runs (148 atoms): 700 to 4,488 s each on 16 vCPUs (AMD EPYC).", "rev-vdW-DF2 single point of a molecule in the DFT code, with a search for lower electronic states, 2 runs (10 to 22 atoms): 15 to 22 s each on 8 vCPUs (AMD EPYC).", "optB88-vdW single point of a molecule in the DFT code, with a search for lower electronic states, 2 runs (10 to 22 atoms): 15 to 22 s each on 8 vCPUs (AMD EPYC).", "HSE06-D3(BJ) single point of a molecule in the DFT code, with a search for lower electronic states (22 atoms): 11 s on one H200.", "ωB97M-V single point of a molecule in the DFT code, with a search for lower electronic states (22 atoms): 17 s on one H200.", "HSE06-D3(BJ) single point of a molecule in the DFT code, with a search for lower electronic states (10 atoms): 19 s on 8 vCPUs (AMD EPYC).", "ωB97M-V single point of a molecule in the DFT code, with a search for lower electronic states (10 atoms): 45 s on 8 vCPUs (AMD EPYC).", "rev-vdW-DF2 single point, with a search for lower electronic states, 3 runs (126 to 148 atoms): 44 to 83 s each on 16 vCPUs (AMD EPYC).", "optB88-vdW single point, with a search for lower electronic states, 3 runs (126 to 148 atoms): 51 to 71 s each on 16 vCPUs (AMD EPYC).", "HSE06-D3(BJ) single point, with a search for lower electronic states, 2 runs (126 to 148 atoms): 18 to 19 s each on one H200.", "ωB97M-V single point, with a search for lower electronic states, 2 runs (126 to 148 atoms): 46 to 49 s each on one H200.", "rev-vdW-DF2 single points on 6 structures in the DFT code, with a search for lower electronic states (148 atoms): 495 s on 16 vCPUs (Intel Xeon).", "optB88-vdW single points on 6 structures in the DFT code, with a search for lower electronic states (148 atoms): 404 s on 16 vCPUs (AMD EPYC).", "HSE06-D3(BJ) single points on 6 structures in the DFT code, with a search for lower electronic states (148 atoms): 121 s on one H100.", "ωB97M-V single points on 6 structures in the DFT code, with a search for lower electronic states (148 atoms): 270 s on one H200.", "rev-vdW-DF2 single points on 3 structures in the DFT code, with a search for lower electronic states (148 atoms): 162 s on 16 vCPUs (AMD EPYC).", "optB88-vdW single points on 3 structures in the DFT code, with a search for lower electronic states (148 atoms): 154 s on 16 vCPUs (AMD EPYC).", "HSE06-D3(BJ) single points on 3 structures in the DFT code, with a search for lower electronic states (148 atoms): 53 s on one H200.", "ωB97M-V single points on 3 structures in the DFT code, with a search for lower electronic states (148 atoms): 133 s on one H200.", "r²SCAN+rVV10 force constants by finite differences in the DFT code, 10 runs (126 to 148 atoms): 209 to 1,630 s each on 16 vCPUs (AMD EPYC).", "r²SCAN+rVV10 force constants by finite differences in the DFT code, 2 runs (10 to 22 atoms): 317 to 930 s each on 8 vCPUs (AMD EPYC).", "HSE06-D3(BJ) single point, with a search for lower electronic states (148 atoms): 23 s on one H100.", "ωB97M-V single point, with a search for lower electronic states (148 atoms): 53 s on one H100."]}